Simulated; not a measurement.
{"formula": "CaAgGa", "space_group": "Imm2", "property": "relaxed structure and formation energy", "method": {"name": "r²SCAN", "program": "dft", "known_error": "On alloys and other crystals with few anions or none in our tests, it missed measured formation enthalpies by 0.05 eV per atom and volumes by 1.5% on average. Its competing phases and elements may have used any of our builds. Put on one zero, their energies agreed within 0.13 meV per atom in nine of ten, but about one magnetic run in fifty ended in another state."}, "notes": ["A learned potential took the relaxation's first steps, and DFT finished it. No distortion of lower symmetry was looked for, except any that an order of spins or orbitals brings, so the crystal may be unstable against one.", "The hull is built from a list of measured and predicted phases of these elements, in the same method. Most of those were relaxed by a learned potential and then loosely by DFT, which in a few left the potential's cell as it was.", "In our tests the cohesive energies of 22 transition metals missed by 0.4 eV per atom on average, and a compound carries its elements' errors in proportion.", "The states at the Fermi level are averaged over about 0.1 eV.", "A label such as Ca1 counts that element's sites, in the structure's order.", "The formation energy is relative to fcc Ca, fcc Ag and α-Ga."], "values": {"formation_energy_eV_per_atom": -0.464, "energy_above_hull_meV_per_atom": 0, "cohesive_energy_eV_per_atom": 3.06, "band_gap_eV": 0.0, "states_at_fermi_level_per_eV_per_atom": 0.41, "unenhanced_sommerfeld_coefficient_mJ_per_K2_per_mol_of_atoms": 0.96, "density_g_per_cm3": 5.52, "volume_Å3_per_atom": 21.84, "magnetic_order": "none", "dimensions_of_bonding": 3, "is_polar": true, "nearest_neighbours_Å": {"Ga–Ga": 2.65, "Ag–Ga": 2.67, "Ca–Ag": 3.12, "Ca–Ga": 3.14}, "neighbours": {"Ca1": "6 Ga (4 at 3.14 and 2 at 3.21 Å), 6 Ag (4 at 3.30 and 2 at 3.36 Å) and 4 Ca (2 at 3.75 and 2 at 3.85 Å)", "Ca2": "6 Ag (2 at 3.12 and 4 at 3.20 Å), 6 Ga (2 at 3.27 and 4 at 3.40 Å) and 4 Ca (2 at 3.75 and 2 at 3.85 Å)", "Ag": "3 Ga (2 at 2.67 and 1 at 2.68 Å), 1 Ag at 2.94 Å and 6 Ca at 3.12 to 3.36 Å", "Ga": "1 Ga at 2.65 Å, 3 Ag (2 at 2.67 and 1 at 2.68 Å) and 6 Ca at 3.14 to 3.40 Å"}, "lowest_mixture_of_other_formulas": [{"formula": "Ca2AgGa3", "space_group": "Cm", "share_of_atoms": 0.667, "formation_energy_eV_per_atom": -0.522, "structure_is_from": "Alexandria"}, {"formula": "CaAg2", "space_group": "Imma", "share_of_atoms": 0.333, "formation_energy_eV_per_atom": -0.28, "structure_is_from": "the Materials Project"}], "energy_above_that_mixture_meV_per_atom": -22}, "structure": {"cell": {"a": 4.615, "b": 7.322, "c": 7.755}, "sites": [["Ca", "2a", 0, 0, 0], ["Ca", "2b", 0, 0.5, 0.1021], ["Ag", "4d", 0, 0.2011, 0.3888], ["Ga", "4d", 0, 0.3191, 0.7162]], "relaxed_in": "r²SCAN", "before_relaxation": {"source": "a guess, made by putting other elements into another crystal's structure, and relaxing or resizing it with learned potentials", "space_group": "Imm2", "cell": {"a": 4.603, "b": 7.319, "c": 7.748}, "sites": [["Ca", "2a", 0, 0, 0], ["Ca", "2b", 0, 0.5, 0.0923], ["Ag", "4d", 0, 0.2071, 0.385], ["Ga", "4d", 0, 0.3202, 0.7136]]}}, "notes_on_the_results": {"notes": ["Learned potentials relaxed some other structures of this formula and put them higher, and DFT didn't calculate them, so one may still be lower. The nearest are in space groups C2/m and Pnma, and are estimated to lie about 25 and 35 meV per atom higher.", "The relaxed crystal is itself among the listed phases, one built by analogy with a form of CeAgGa.", "No lower state came from starting with parallel or opposed spins."]}, "run_times": {"relaxation_and_ground_state": ["The learned potential PET-MAD, first guess at the structure, which DFT may not use (6 atoms): 14 s on 4 vCPUs (AMD EPYC).", "r²SCAN single point, 9 runs: from 7 s (6 atoms, 256 k-points, light settings) to 31 s (12 atoms, 128 k-points, spin-polarised, light settings) on 4 vCPUs (AMD EPYC), summing to 2.7 min.", "r²SCAN single point, 2 runs (12 atoms, 128 k-points, spin-polarised, light settings): 16 s each on 16 vCPUs (AMD EPYC).", "r²SCAN relaxation (6 atoms, 288 k-points, 5 steps): 17 s on 4 vCPUs (AMD EPYC).", "r²SCAN single point with band energies (6 atoms, 360 k-points, bands at 317 k-points): 14 s on 16 vCPUs (AMD EPYC).", "Together these used 25 vCPU-minutes."]}}